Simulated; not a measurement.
{"formula": "La8CoRh2Au", "space_group": "P2/m", "property": "magnetic ground state among collinear orders", "method": {"name": "r²SCAN", "program": "dft", "known_error": "On metals of V to Ni other than oxides and halides in our tests, it told rightly whether a magnet has a net moment or is an antiferromagnet in 82 of 96, made strong magnets' net moments 14% too large on average, and gave moments to 13 of 22 that have no magnetic order. Its competing phases and elements may have used any of our builds. Put on one zero, their energies agreed within 0.13 meV per atom in nine of ten, but about one magnetic run in fifty ended in another state."}, "notes": ["The values leave out spin–orbit coupling.", "r²SCAN puts the magnetic metals Cr, Fe and Co too low in energy beside many of their compounds, so one that has been made can seem unstable, most of all where that element is among its competing phases."], "structure": {"cell": {"a": 6.18, "b": 8.87, "c": 6.95, "beta": 93.14}, "sites": [["La", "2m", 0.3821, 0, 0.7407], ["La", "2n", 0.4042, 0.5, 0.7349], ["La", "4o", 0.1015, 0.2245, 0.2473], ["Co", "1a", 0, 0, 0], ["Rh", "2l", 0.5, 0.2509, 0.5], ["Au", "1b", 0, 0.5, 0]], "relaxed_in": "r²SCAN", "starting_structure": "a calculated one from the Alexandria database"}, "values": {"magnetic_order": "none", "kind_of_order_is_decided_in_this_method": true, "net_moment_μB_per_formula_unit": 0.0}, "ground_state": {"method": "r²SCAN", "program": "dft", "energy_above_hull_meV_per_atom": 84}, "notes_on_the_results": {"notes": ["No lower state came from starting with parallel or opposed spins."]}}